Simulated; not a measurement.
{"formula": "LiGd(CN2)2", "space_group": "P2_1/m", "property": "Mössbauer parameters", "of": {"nucleus": "155Gd"}, "method": {"name": "r²SCAN", "program": "dft", "known_error": "In our tests its isomer shifts missed 17 measured ones by 0.02 mm/s on average, of a range of 0.7."}, "notes": ["The parameters are for atoms at rest. Velocities are for the γ ray of 86.5 keV. The coupling is eQVzz, for the ground level's tabulated quadrupole moment Q of +1270 mb (Stone, IAEA, INDC(NDS)-0833, 2021).", "The isomer shift is against a source in SmPd₃, from the density at the nucleus by a straight line that is fitted to the measured shifts of 17 sites. Thirteen of those sites are in closely related silicides, and none is in an oxide. In our tests on three metals, Vzz was 0.4 to 1.6 times the measured one.", "Spin–orbit coupling is left out, which can move the gradients at and beside Gd. In our tests it moved some heavy elements' by next to nothing, and Bi's in Bi₂Se₃ by over half.", "The gradients are those of the magnetic state, whose order, uneven filling of the orbitals or slight distortion can give a site a gradient or an asymmetry that the structure's symmetry forbids.", "The remaining notes are on the crystal's structure and ground state.", "The gap in r²SCAN is typically 20 to 30% too narrow, by our tests.", "r²SCAN can choose the wrong magnetic order, or give one to a crystal that really has none."], "caution": "The crystal's structure or ground state is in some doubt; see the notes after the results.", "structure": {"cell": {"a": 5.372, "b": 3.564, "c": 9.925, "beta": 100.76}, "sites": [["Li", "2e", 0.0825, 0.25, 0.3523], ["Gd", "2e", 0.5297, 0.25, 0.8096], ["C", "2e", 0.7105, 0.25, 0.469], ["C", "2e", 0.9204, 0.25, 0.1086], ["N", "2e", 0.1476, 0.25, 0.1554], ["N", "2e", 0.6898, 0.25, 0.3423], ["N", "2e", 0.6905, 0.25, 0.0666], ["N", "2e", 0.7451, 0.25, 0.5934]], "relaxed_in": "r²SCAN", "starting_structure": "a guess, made by putting other elements into another crystal's structure, and relaxing or resizing it with learned potentials"}, "values": {"sites": {"Gd": {"isomer_shift_mm_per_s": 0.59, "quadrupole_coupling_mm_per_s": 5.55, "Vzz_1e21_V_per_m2": 12.6, "asymmetry": 0.42, "Vzz_axis": "at 49° to its shortest bond (to N)"}}}, "ground_state": {"method": "r²SCAN", "program": "dft", "energy_above_hull_meV_per_atom": 11, "magnetic_order": "antiferromagnetic", "kind_of_order_is_decided_in_this_method": false}, "notes_on_the_results": {"notes": ["No hyperfine field is given, since in our tests at Eu and Gd its contact part was 3 to 8 times the whole measured field.", "The remaining notes are on the crystal's structure and ground state.", "The magnetic order is undecided, since the lowest states are too close to rank with confidence.", "The gap depends on the order: in r²SCAN and on the same k-points, another state, with a net moment of 7.0 μB per formula unit, has a gap that is 0.05 eV narrower."]}, "run_times": {"this_property": ["r²SCAN single point with electric field gradients (32 atoms, 108 k-points, spin-polarised): 67 s on 16 vCPUs (Intel Xeon)."]}}